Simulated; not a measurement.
{"formula": "Fe5Ir4", "space_group": "I4/mmm", "property": "magnetic ground state among collinear orders", "method": {"name": "r²SCAN", "program": "dft", "known_error": "On metals of V to Ni other than oxides and halides in our tests, it told rightly whether a magnet has a net moment or is an antiferromagnet in 82 of 96, made strong magnets' net moments 14% too large on average, and gave moments to 13 of 22 that have no magnetic order. Its competing phases and elements may have used one too. Put on one zero, their energies agreed within 0.13 meV per atom in nine of ten, but about one magnetic run in fifty ended in another state."}, "notes": ["The moments are spins alone, and a site's is that within a sphere whose radius is about 0.4 of its atom's shortest bond.", "A label such as Fe1 counts that element's sites, in the structure's order.", "The values with spin–orbit coupling rest on a further run, with no atom moved and the spins started along c. All the others leave it out.", "r²SCAN puts the magnetic metals Cr, Fe and Co too low in energy beside many of their compounds, so one that has been made can seem unstable, most of all where that element is among its competing phases.", "r²SCAN can give a metal moments that are too large, or that the real one lacks, and can choose the wrong order."], "caution": "Some of these results are doubtful; see the notes after them.", "structure": {"cell": {"a": 8.178, "c": 3.552}, "sites": [["Fe", "2a", 0, 0, 0], ["Fe", "8i", 0.3333, 0, 0], ["Ir", "8h", 0.3368, 0.3368, 0]], "relaxed_in": "r²SCAN", "starting_structure": "a calculated one from the Alexandria database"}, "values": {"magnetic_order": "antiferromagnetic", "kind_of_order_is_decided_in_this_method": true, "net_moment_μB_per_formula_unit": 0.0, "site_moments_μB": {"Fe1": [2.85, -2.85], "Fe2": [3.11, -3.11, 3.08, -3.08], "Ir": [0.11, -0.11]}, "with_spin_orbit": {"sizes_of_spin_moments_μB": {"Fe": {"from": 2.84, "to": 3.1}}}, "without_it_on_the_same_k_points": {"sizes_of_spin_moments_μB": {"Fe": {"from": 2.85, "to": 3.11}}}, "list_of_orders": [{"order": "the ground state's order (spins opposed in none of the Fe2–Fe2 pairs at 2.62 Å and half of the Fe1–Fe2 pairs at 2.73 Å)", "energy_meV_per_magnetic_atom": -51}, {"order": "spins opposed in none of the Fe2–Fe2 pairs at 2.62 Å and all of the Fe1–Fe2 pairs at 2.73 Å", "energy_meV_per_magnetic_atom": -35}, {"order": "spins opposed in all of the Fe2–Fe2 pairs at 2.62 Å and half of the Fe1–Fe2 pairs at 2.73 Å", "energy_meV_per_magnetic_atom": -6.4}, {"order": "parallel spins", "energy_meV_per_magnetic_atom": 0}]}, "ground_state": {"method": "r²SCAN", "program": "dft", "energy_above_hull_meV_per_atom": 138}, "notes_on_the_results": {"notes": ["By their coarse meshes of k-points, the list's energies can be several meV off.", "Spins are parallel out to 2.62 Å, and opposed in half of the Fe1–Fe2 pairs at 2.73 Å and in none of the Fe2–Fe2 pairs at 2.73 Å. The spins form (100) layers 1.4 Å apart, three up and three down.", "This is the lowest state found from 21 collinear starts. The list's distances and energies, per Fe, are from rougher runs with fewer k-points, on one structure close to the final one. With the two compared states relaxed and with the full k-points, this state lies 34 meV per Fe below parallel spins. The list leaves out further states, from +75 up.", "In its magnetic order, a distortion strains the crystal by up to 0.6% and shifts atoms by up to 0.01 Å, which is averaged out in the structure that is given."]}}